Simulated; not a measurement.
{"formula": "Sc3TaRu4", "space_group": "I4/mmm", "property": "optical response and colour of a metal", "method": {"name": "r²SCAN", "program": "dft", "known_error": "In our tests on 21 metals, its reflectance near 633 nm missed the measured one by 4 percentage points in the median, but by 19 to 28 in copper, TiN and AuAl₂, and in an earlier test by 38 in VN."}, "notes": ["The spectrum is that of independent particles, without local fields or spin–orbit coupling. The free electrons' damping isn't calculated, but taken as 0.1 eV. The transitions between bands are smeared by 0.1 eV, and their lifetimes, which would smooth peaks and dips, are left out.", "A reflectance is a flat surface's at normal incidence, and the colour is that of its mirror reflection in daylight. They and ε are means over polarisations. The film is free-standing and has that mean ε, and the sunlight is AM1.5G. The sphere is far smaller than the wavelength, and a value for a range is a mean over photon energy. The dip is the lowest clear local minimum from 390 to 750 nm, and its place is only rough.", "The lowest plasmon is taken as the first energy at which ε₁ rises through zero with an ε₂ under 2, or under 5 if that zero is sharp. The strongest peak of energy loss can lie far higher. Over 8 eV ε₁ often grazes zero, so the plasmon can be many eV wide, and another zero could have counted. Its energy hasn't been tested against measurement."], "structure": {"cell": {"a": 4.489, "c": 12.741}, "sites": [["Sc", "2a", 0, 0, 0], ["Sc", "4e", 0, 0, 0.2489], ["Ta", "2b", 0, 0, 0.5], ["Ru", "8g", 0, 0.5, 0.1206]], "relaxed_in": "r²SCAN", "starting_structure": "a calculated one from the Alexandria database"}, "values": {"unscreened_plasma_energy_of_free_electrons_eV": 5.8, "least_unscreened_plasma_energy_over_polarisations_eV": 5.59, "polarisation_of_plasmon_and_onset": "none, as they are those of the mean ε", "lowest_plasmon_eV": 12.1, "interband_onset_eV": null, "reflectance_percent": {"450 nm": 48, "550 nm": 48, "633 nm": 52, "650 nm": 52}, "permittivity_at_633_nm": {"ε1": 7.0, "ε2": 22}, "dip_in_reflectance": {"wavelength_nm": 420, "reflectance_percent": 47}, "interband_ε2": {"0.5 eV": 26, "0.75 eV": 18, "1 eV": 7.0, "1.25 eV": 6.2, "1.5 eV": 14, "2 eV": 21, "3 eV": 17, "5 eV": 14}, "colour_CIELAB": {"L*": 76, "a*": 2, "b*": 1, "C*": 2}, "sunlight_absorbed_by_an_opaque_piece_percent": 45, "daylight_through_a_10_nm_film_percent": 23, "width_of_hyperbolic_range_eV": 0.0, "absorption_of_a_small_sphere_in_water_um2_per_um3": {"400 to 700 nm": 11, "700 to 1350 nm": 7.3}, "mean_interband_ε2_from_800_to_2500_nm": 13}, "ground_state": {"method": "r²SCAN", "program": "dft", "energy_above_hull_meV_per_atom": 0, "magnetic_order": "none"}, "notes_on_the_results": {"notes": ["The free electrons' plasma energy is 5.80 eV (5.9 across c and 5.6 along c). The mean ε₁ first rises through zero at 1.25 eV, but with an ε₂ of 7.9 that is too damped to count as a plasmon. The lowest zero that is sharp, or has little loss, is the plasmon at 12.10 eV.", "Up to 8 eV, the mean ε₂ of the transitions between bands has local peaks of 22 at 1.9 eV and 23 at 3.8 eV. It is already over 1 at 0.3 eV, the lowest energy that is looked at, so no onset is given. A clear window, in which it stays under 1 just above the plasmon, is looked for only where the plasmon lies under 5 eV.", "Between 0.5 and 5 eV, a small sphere of it in water absorbs with its most prominent peak at 1.20 eV, where its cross-section for each volume is 17 μm² per μm³ and ε is −3.2 + 7.1i. By 5 eV that cross-section has risen further, to 36. The sphere's plasmon needs ε₁ near −3.5 and a small ε₂."]}, "run_times": {"this_property": ["r²SCAN single point with independent-particle optics (8 atoms, 512 k-points, 79 empty bands, k·p interpolation between the k-points): 20 min on 4 vCPUs (AMD EPYC)."]}}